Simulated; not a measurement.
{"formula": "CaLaAuTe3", "space_group": "Cmcm", "property": "relaxed structure and formation energy", "method": {"name": "r²SCAN+rVV10", "program": "dft"}, "notes": ["A learned potential took the relaxation's first steps, and DFT finished it. No distortion of lower symmetry was looked for, except any that an order of spins or orbitals brings, so the crystal may be unstable against one.", "The values with spin–orbit coupling rest on a further run, with no atom moved. All the others leave it out.", "The hull is built from a list of measured and predicted phases of these elements, in the same method. Most of those were relaxed by a learned potential and then loosely by DFT, which in a few left the potential's cell as it was.", "In our tests the cohesive energies of 22 transition metals missed by 0.4 eV per atom on average, and a compound carries its elements' errors in proportion.", "A label such as Te1 counts that element's sites, in the structure's order.", "Our list of phases has no other structure of this formula, so none was compared.", "Without spin–orbit coupling, a narrow gap in r²SCAN+rVV10 of a compound of Sb, Te, Hg or Tl can be too wide as well as too narrow.", "With spin–orbit coupling a gap in r²SCAN+rVV10 is usually too narrow, so it needn't be nearer the real one than the gap without."], "structure": {"cell": {"a": 4.347, "b": 14.543, "c": 11.682}, "sites": [["Ca", "4c", 0, 0.2339, 0.25], ["La", "4a", 0, 0, 0], ["Au", "4c", 0, 0.5282, 0.25], ["Te", "4c", 0, 0.9031, 0.25], ["Te", "8f", 0, 0.348, 0.571]], "relaxed_in": "r²SCAN+rVV10", "before_relaxation": {"source": "a calculated one from the Open Quantum Materials Database", "space_group": "Pnma", "cell": {"a": 11.678, "b": 4.365, "c": 14.676}, "sites": [["Ca", "4c", 0.2222, 0.25, 0.0139], ["La", "4c", 0.4804, 0.25, 0.2436], ["Au", "4c", 0.26, 0.25, 0.7219], ["Te", "4c", 0.0891, 0.25, 0.5922], ["Te", "4c", 0.2341, 0.25, 0.3467], ["Te", "4c", 0.4498, 0.25, 0.6028]]}}, "values": {"formation_energy_eV_per_atom": -1.377, "energy_above_hull_meV_per_atom": 86, "cohesive_energy_eV_per_atom": 4.34, "band_gap_eV": 1.02, "gap_is_direct": false, "least_direct_gap_eV": 1.14, "density_g_per_cm3": 6.82, "volume_Å3_per_atom": 30.77, "magnetic_order": "none", "formation_energy_with_spin_orbit_eV_per_atom": -1.369, "band_gap_with_spin_orbit_eV": 0.86, "least_direct_gap_with_spin_orbit_eV": 1.01, "dimensions_of_bonding": 3, "is_polar": false, "nearest_neighbours_Å": {"Au–Te": 2.76, "La–Te": 3.21, "Ca–Te": 3.24}, "neighbours": {"Ca": "6 Te (4 at 3.24 and 2 at 3.28 Å) [CaTe₆ trigonal prism]", "La": "6 Te (4 at 3.21 and 2 at 3.24 Å) and 4 Au at 3.66 Å [LaTe₆ octahedron, angles 85 to 95°]", "Au": "4 Te (2 at 2.76 and 2 at 2.84 Å) and 4 La at 3.66 Å [AuTe₄ tetrahedron, angles 99 to 115°]", "Te1": "2 Au at 2.84 Å (100° apart), 2 La at 3.24 Å and 2 Ca at 3.28 Å", "Te2": "1 Au at 2.76 Å, 2 La at 3.21 Å and 2 Ca at 3.24 Å"}, "shortest_distances_of_other_pairs_Å": {"Ca–Au": 3.7}, "lowest_mixture_of_other_formulas": [{"formula": "LaTe2", "space_group": "P4bm", "share_of_atoms": 0.5, "formation_energy_eV_per_atom": -1.642, "structure_is_from": "the Materials Project"}, {"formula": "CaTe", "space_group": "Fm-3m", "share_of_atoms": 0.333, "formation_energy_eV_per_atom": -1.927, "structure_is_from": "the Materials Project"}, {"formula": "Au", "share_of_atoms": 0.167}], "energy_above_that_mixture_meV_per_atom": 86}, "notes_on_the_results": {"notes": ["The crystal's relaxation began in space group Pnma with 24 atoms in the primitive cell, and ended within 0.03 Å of the higher symmetry of space group Cmcm.", "Through its 6 Te, Ca shares faces with 2 Ca, edges with 2 La and 3 Au, and corners with 8 La and 2 Au. Through its 6 Te, La shares edges with 2 Ca, 2 La and 4 Au, and corners with 8 Ca and 2 La (La–Te–La 128°). Through its 4 Te, Au shares edges with 3 Ca and 4 La, and corners with 2 Ca and 2 Au (Au–Te–Au 100°).", "The formation energy is relative to fcc Ca, double hcp La, fcc Au and trigonal Te.", "No moments survive from a start with parallel spins.", "The band gap is indirect, from Γ to a point near k = (0, 0.67, 0). At their nearest, the two edges' k-points lie 0.29 Å⁻¹ apart. The least direct gap lies at a point near k = (0, 0.67, 0). Here k is in the reciprocal axes of the conventional cell."], "on_the_method": {"known_error": "On compounds with a large volume per atom in our tests, it missed measured formation enthalpies by 0.06 eV per atom and volumes by 1.7% on average. Its competing phases and elements may have used any of our builds. Put on one zero, their energies agreed within 0.13 meV per atom in nine of ten, but about one magnetic run in fifty ended in another state."}}, "run_times": {"relaxation_and_ground_state": ["The learned potential PET-MAD, first guess at the structure, which DFT may not use (24 atoms): 16 s on 4 vCPUs (Intel Xeon).", "r²SCAN+rVV10 single point, 4 runs: from 12 s (12 atoms, 24 k-points) to 49 s (24 atoms, 12 k-points, spin-polarised) on 4 vCPUs (Intel Xeon), summing to 2.0 min.", "r²SCAN+rVV10 relaxation, 3 runs (24 atoms): from 11 s (12 k-points, 4 steps) to 44 s (60 k-points, 2 steps) on 16 vCPUs, summing to 69 s.", "r²SCAN+rVV10 relaxation (12 atoms, 24 k-points, 2 steps): 16 s on 4 vCPUs (Intel Xeon).", "r²SCAN+rVV10 single point with band energies (12 atoms, 24 k-points, bands at 57 k-points): 22 s on 16 vCPUs (Intel Xeon).", "r²SCAN+rVV10 single point with band energies (12 atoms, 24 k-points, bands at 13 k-points): 19 s on 4 vCPUs (Intel Xeon).", "r²SCAN+rVV10+SOC single point with band energies, 2 runs (12 atoms, 24 k-points): 27 s (bands at 10 k-points) and 35 s (with a search for the band edges over many further k-points) on 16 vCPUs (Intel Xeon).", "Together these used 52 vCPU-minutes."]}}